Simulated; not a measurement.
{"formula": "CsK2Sb", "space_group": "Fm-3m", "property": "point defect", "of": {"defect": "Ba on K's site"}, "method": {"name": "r²SCAN+rVV10 supercell at one k-point, searched from several starting structures in PBEsol, corrected for its size, and set against HSE06's band edges", "program": "VASP 6.6.1, with our DFT code for the band edges and the permittivity, and pydefect 0.10.1 for the correction"}, "notes": ["Charges from +1 to −1 were calculated, in a supercell of 48 atoms whose images lie 12.1 Å apart. There, at one mean-value k-point, away from Γ, VASP relaxed twelve defect structures with PBEsol, and then, with r²SCAN+rVV10, the best at each charge that the defect held. A relaxation stops, often at its first step in the second functional, once it is predicted to gain under 4 meV more in the first or 8 meV in the second, and that gain is counted. One that runs out of steps may have up to 50 meV left. The size correction (after Kumagai and Oba) uses a static permittivity of 13.3.", "Only the nearest neighbours are listed, so longer bonds may be left out.", "The remaining notes are on the crystal's structure and ground state.", "The gap in r²SCAN+rVV10 is typically 20 to 30% too narrow, by our tests.", "With spin–orbit coupling a gap in r²SCAN+rVV10 is usually too narrow, so it needn't be nearer the real one than the gap without."], "caution": "Some of these results are doubtful; see the notes after them.", "values": {"host_band_gap_eV": 1.77, "stable_charges": [1, 0], "transition_levels": [{"charges": "+1/0", "above_valence_band_eV": 1.76, "below_conduction_band_eV": 0.01, "kind": "shallow donor"}], "formation_energy_with_fermi_level_at_valence_band_top_eV": {"+1": -0.79, "0": 0.96}, "formation_energy_with_fermi_level_in_mid_gap_eV": 0.09, "growth_for_these_energies": {"favours_the_defect": "most", "chemical_potentials_from_elements_at_0_K_eV": {"Ba": -0.73, "K": -0.02}, "in_equilibrium_with": ["elemental Cs", "solid KBaSb from OQMD"]}}, "structure": {"cell": {"a": 8.547}, "sites": [["Cs", "4a", 0, 0, 0], ["K", "8c", 0.25, 0.25, 0.25], ["Sb", "4b", 0.5, 0.5, 0.5]], "relaxed_in": "r²SCAN+rVV10", "starting_structure": "a calculated one from the Materials Project"}, "ground_state": {"method": "r²SCAN+rVV10", "program": "our DFT code", "energy_above_hull_meV_per_atom": 0, "magnetic_order": "none"}, "notes_on_the_results": {"notes": ["Aligned by the mean electrostatic potential, HSE06's valence-band top lies 0.20 eV below r²SCAN+rVV10's, and its conduction-band bottom 0.12 eV below r²SCAN+rVV10's, whose gap is 1.69 eV with the supercell's settings. These values leave out spin–orbit coupling, which narrows the ground state's gap by 0.15 eV. Unless it is said below, a deep level stays put while those edges move, so its depth changes by that edge's shift.", "The level (+1/0) is shallow: no deeper state of its electron was found by a search that began in PBEsol, and a hydrogen-like model with a calculated band mass of 0.19 free-electron masses binds it by roughly 0.015 eV.", "At a charge of +1, it has 4 Sb at 3.56 Å, 4 Cs at 3.82 to 3.85 Å and 6 K at 4.31 Å, where K had 4 Cs at 3.70 Å, 4 Sb at 3.70 Å and 6 K at 4.27 Å.", "With the Fermi level at the valence-band top, the formation energy is 3.33 eV at a charge of −1. By these runs that charge is never stable, and in a larger cell the defect may not keep it.", "With the Fermi level less than 0.79 eV above the valence-band top its energy is below zero, so it would form until it had pushed the Fermi level back."], "on_the_method": {"known_error": "Twenty donors' levels were 0.15 eV from measured ones on average, but the seven deeper than 0.1 eV were 0.4 off and the worst 1.4; formation energies were 0.5 eV off for Schottky and Frenkel pairs, nearly all in halides, and a like calculation of neutral oxygen vacancies was 0.8 eV off."}}, "run_times": {"this_property": ["Our DFT code, r²SCAN single point, 2 runs (4 atoms): 3 s (4×4×4 k-mesh) and 3 s (6×6×6 k-mesh) on 4 vCPUs (AMD EPYC).", "Our DFT code, r²SCAN single point with band energies, 2 runs (4 atoms, 4×4×4 k-mesh): 3 s (bands at 11 k-points) and 4 s (bands at 32 k-points) on 4 vCPUs (AMD EPYC).", "Our DFT code, HSE06 single point with band energies (4 atoms, 4×4×4 k-mesh, bands at 1 k-point): 14 s on 16 vCPUs (AMD EPYC).", "Our DFT code, r²SCAN single point with band energies (4 atoms, 5×5×5 k-mesh, bands at 4 k-points): 5 s on 4 vCPUs (AMD EPYC).", "Our DFT code, r²SCAN DFPT Γ-point phonons, permittivity and Born charges with their ground state (4 atoms, 5×5×5 k-mesh, further k-points of its own for the field's response): 35 s on 4 vCPUs (AMD EPYC).", "pydefect, finite-size charge corrections, 11 runs: 2 to 3 s each on 4 vCPUs (Intel Xeon), summing to 23 s.", "Its runs, timed or not, include those on the perfect crystal, and any on an element, but not those behind its hull of competing phases."]}}